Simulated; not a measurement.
{"formula": "La3CuAl2O9", "space_group": "P-3m1", "property": "altermagnetism and spin splitting", "method": {"name": "r²SCAN", "program": "dft", "known_error": "Its classing of a given order agreed with a second analysis for all 137 antiferromagnets in our tests, so it is as sure as the calculated order and structure."}, "notes": ["These values belong to the calculated collinear order, which may well not be the real one, and another order would have others.", "The remaining notes are on the crystal's structure and ground state.", "r²SCAN can choose the wrong magnetic order, or give one to a crystal that really has none."], "caution": "The crystal's structure or ground state is in some doubt; see the notes after the results.", "structure": {"cell": {"a": 5.387, "c": 6.606}, "sites": [["La", "1a", 0, 0, 0], ["La", "2d", "1/3", "2/3", 0.3396], ["Cu", "1b", 0, 0, 0.5], ["Al", "2d", "1/3", "2/3", 0.8409], ["O", "3e", 0.5, 0, 0], ["O", "6i", 0.1701, 0.8299, 0.6707]], "relaxed_in": "r²SCAN", "starting_structure": "a calculated one from the Alexandria database"}, "values": {"is_altermagnet": false, "largest_spin_moment_within_a_sphere_μB": 1.05}, "ground_state": {"method": "r²SCAN", "program": "dft", "energy_above_hull_meV_per_atom": 45, "magnetic_order": "antiferromagnetic"}, "notes_on_the_results": {"notes": ["In the calculated order, spins are opposed in 2/3 of the Cu–Cu pairs at 5.39 Å and in none at 6.61 Å. The real crystal's pattern can be another.", "It isn't an altermagnet, since a translation takes one spin's atoms to the other's, which makes the two spins' bands the same at every k-point. None of the orders that were searched is one.", "The remaining notes are on the crystal's structure and ground state.", "A non-collinear magnetic order, of which none was calculated, is likely to be lower.", "Without a U, the gap in r²SCAN of a compound with moments on an open d shell can be several times too narrow."]}}